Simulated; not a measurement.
{"formula": "Ni2TiGa", "space_group": "Fm-3m", "property": "relaxed structure and ground state", "method": {"name": "vdW-DF-cx", "program": "VASP 6.6.1", "in_general": "The crystal is relaxed with density functional theory in VASP, a plane-wave PAW code, using vdW-DF-cx, a nonlocal van der Waals functional, with spin. DFT starts from a learned potential's guess (PET-MAD or PET-OMat) where that lies near the starting structure, and from the starting structure too where the guess goes far. A few collinear magnetic orders are tried wherever a moment survives, and the relaxation keeps the starting symmetry unless such an order lowers it. All this is at 0 K, for perfectly ordered crystals, without zero-point energy, spin–orbit coupling or a Hubbard U. VASP gives the energies, forces and stresses, and our own optimiser moves the atoms and the cell, with the stress corrected for the finite cutoff."}, "structure": {"cell": {"a": 5.825}, "sites": [["Ni", "8c", 0.25, 0.25, 0.25], ["Ti", "4a", 0, 0, 0], ["Ga", "4b", 0.5, 0.5, 0.5]], "relaxed_in": "vdW-DF-cx", "starting_structure": "a measured one from the Crystallography Open Database", "before_relaxation": {"space_group": "Fm-3m", "cell": {"a": 5.88}, "sites": [["Ni", "8c", 0.25, 0.25, 0.25], ["Ti", "4a", 0, 0, 0], ["Ga", "4b", 0.5, 0.5, 0.5]]}}, "values": {"volume_Å3_per_atom": 12.36, "density_g_per_cm3": 7.89, "formation_energy_eV_per_atom": -0.572, "band_gap_eV": 0.0, "magnetic_order": "none"}, "measured": ["Measured at an unlisted temperature: a = 5.880 Å (Dopovidi Akademii Nauk Ukrains'koi RSR, page 1329, 1962; COD 1522461). The relaxed volume is 2.8% smaller."], "notes_on_the_results": {"notes": ["Relaxed Ni₂TiGa: space group Fm-3m, 4 atoms in the primitive cell, 12.36 Å³ per atom, 7.89 g/cm³", "Neighbours: Ni has 4 Ti at 2.52 Å, 4 Ga at 2.52 Å and 6 Ni at 2.91 Å. Ti has 8 Ni at 2.52 Å and 6 Ga at 2.91 Å. Ga has 8 Ni at 2.52 Å and 6 Ti at 2.91 Å.", "Formation energy: −0.572 eV per atom, from ferromagnetic fcc Ni (space group Fm-3m), ω-Ti (space group P6/mmm; vdW-DF-cx puts this form 14 meV per atom lower than hcp Ti) and α-Ga (space group Cmce).", "Magnetism: no moments. No lower state came from starting with parallel or opposed spins.", "Band gap (vdW-DF-cx): none, so it is a metal. The density of states at the Fermi level, averaged over about 0.1 eV, is 0.89 per eV per atom."]}, "run_times": {"this_calculation": ["VASP, vdW-DF-cx single point, 15 runs (light settings): from 27 s (4 atoms, 8×8×8 k-mesh) to 3.0 min (8 atoms, 256 k-points, spin-polarised) on 16 vCPUs, summing to 19 min.", "The learned potential PET-OMat, finite-difference Hessian to precondition DFT's relaxation, 2 runs (4 atoms): 7 s each on 4 vCPUs (Intel Xeon).", "VASP, vdW-DF-cx relaxation, 2 runs (4 atoms): 67 s (7×7×7 k-mesh, 3 steps) and 2.8 min (13×13×13 k-mesh, 5 steps) on 16 vCPUs.", "VASP, vdW-DF-cx single point with band energies (4 atoms, 1,024 k-points, bands at 96 k-points): 54 s on 16 vCPUs (AMD EPYC).", "Together these used 6.5 vCPU-hours."]}}